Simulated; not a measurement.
{"molecule": "Br2", "what": "The cross section and rate for the ionisation of bromine by electrons, with its polarisability, in the gas", "formula": "Br2", "smiles": "BrBr", "about": "Each species is calculated as one molecule in vacuum, in its lowest form found. Molecules are chosen to fill series, and some have never been made.", "series": ["The ions of diatomic halogens, in the gas", "The ions of the elements' diatomic molecules, in the gas"], "method": {"structure": "The lowest form found of the neutral, a singlet, from starts that the learned potential OrbMol-v2 proposed. It was relaxed in ωB97X-D3(BJ), in PySCF.", "cross_section": "The binary-encounter-Bethe (BEB) model of Kim and Rudd (Phys. Rev. A 50, 3954), a formula with no fitted constant, on the binding and kinetic energies of Hartree–Fock orbitals from PySCF 2.15.1. Those are in def2-TZVP. The level with the largest share (94%) of the orbital that ωB97X-D3(BJ)'s ion lacks is moved to ωB97M-V's vertical ionisation energy, as is any that lies above that, and the others keep Hartree–Fock's energies, which are often too deep. The rates depend strongly on those levels, so they're rougher than the peak. It's the total over all the ions that a collision gives, but leaves out excitation followed by autoionisation. Orbitals of like energies are listed together. Atoms beyond Ne have that basis uncontracted, and SBKJC core potentials, after Huo and Kim (Chem. Phys. Lett. 319, 576). Ionisation from those cores is left out.", "on_G₀W₀'s_levels": "The same sum, on ωB97X-D3(BJ)'s orbitals in that basis, with their binding energies from PySCF's G₀W₀ (density-fitted, by analytic continuation), and with no level moved. Each estimates a band of the photoelectron spectrum, without spin–orbit coupling, though beyond about 20 eV a real band often breaks up into satellites. Levels that DFT puts deeper than 40 eV only keep DFT's energies, and are marked so. A level's make-up is Löwdin's, in the free atoms' orbitals.", "dipole_and_polarisability": "ωB97M-V without its VV10 term, in PySCF, with all electrons in x2c-TZVPPall and diffuse functions. The polarisability is the electronic part alone, from the dipole in small static fields."}, "checks_against_measurements": ["On 13 measured peak cross sections of main-group molecules (etchants, CO2 and halides of Si, Ga, Ge and Sn), BEB on Hartree–Fock's levels is off by a mean of 1.54 Å² (20.6%), and it misses the limits that were set beforehand (20% in values, 50% in their differences, and 85% of those with the right sign). Its mean signed error is -9.8%, and its largest is 3.71 Å². Its differences between related molecules are 38% off, and 10 of the 11 that are clearly not zero have the right sign. On those 13, BEB on G₀W₀'s levels is off by 22.7%, and misses the limits too. On 7 more (alcohols, oxides of nitrogen and C2H2), which are too few to judge, the two are off by 12.5% and 20.6%, or 16.1% and 19.5% with a rough value for SiMe4.", "The rates, and the cross sections away from the peak, aren't checked.", "On 240 measured photoelectron bands up to 20 eV, of 50 small closed-shell molecules with no metal (matched in order), G₀W₀ is off by a mean of 0.24 eV (1.6%) and at most 1.0 eV, which passes the limit of 3% that was set beforehand. On 58 measured first bands of closed shells, many with heavy atoms, G₀W₀ is off by a mean of 0.15 eV (1.3%) and at most 0.5 eV, which passes the limit of 3% that was set beforehand. Radicals' aren't checked.", "On 16 measured polarisabilities (of hydrides, halides, three metallocenes and OsO4), ωB97M-V is off by a mean of 0.31 Å³ (3.6%), which passes the limit of 6% that was set beforehand, as do its trends. Its mean signed error is -2.2%, and its largest is 0.93 Å³. Its differences between related molecules are 11% off, and 23 of the 23 that are clearly not zero have the right sign."], "vertical_ionisation_energy_eV": {"ωB97M-V": 10.44, "PBE0-D3(BJ)": 10.33, "r²SCAN-D4": 10.27, "B2GP-PLYP-D3(BJ)": 10.34, "CCSD(T)": 10.44}, "Hartree–Fock_orbitals_[binding_eV,kinetic_eV,electrons]": [[10.9, 20.1, 4, "moved to the ionisation energy"], [13.7, 16.7, 4], [14.5, 18.6, 2], [26.5, 15.5, 2], [30.6, 11.9, 2]], "BEB_cross_section_Å²": {"12 eV": 0.481, "15 eV": 1.61, "20 eV": 3.78, "30 eV": 6.24, "50 eV": 7.91, "70 eV": 8.01, "100 eV": 7.48, "200 eV": 5.58, "500 eV": 3.11, "1000 eV": 1.85}, "its_peak": {"eV": 62, "Å²": 8.06}, "BEB_rate_coefficient_for_Maxwellian_electrons_m³_per_s": {"kT = 2 eV": {"value": 2.5e-16, "with_the_methods'_highest_and_lowest_ionisation_energies": [2.5e-16, 2.8e-16]}, "kT = 3 eV": {"value": 2.1e-15, "with_the_methods'_highest_and_lowest_ionisation_energies": [2.1e-15, 2.2e-15]}, "kT = 5 eV": {"value": 1.3e-14, "with_the_methods'_highest_and_lowest_ionisation_energies": [1.3e-14, 1.4e-14]}, "kT = 10 eV": {"value": 6.4e-14, "with_the_methods'_highest_and_lowest_ionisation_energies": [6.4e-14, 6.6e-14]}}, "on_G₀W₀'s_levels": {"G₀W₀_levels_[binding_eV,kinetic_eV,electrons,make-up]": [[10.6, 20.3, 4, "100% Br 4p"], [12.9, 16.8, 4, "99% Br 4p"], [14.4, 18.9, 2, "91% Br 4p"], [23.4, 15.8, 2, "94% Br 4s"], [26.7, 12.1, 2, "92% Br 4s"]], "BEB_cross_section_Å²": {"12 eV": 0.429, "15 eV": 1.73, "20 eV": 3.97, "30 eV": 6.59, "50 eV": 8.34, "70 eV": 8.42, "100 eV": 7.84, "200 eV": 5.83, "500 eV": 3.24, "1000 eV": 1.92}, "its_peak": {"eV": 61, "Å²": 8.47}, "BEB_rate_coefficient_for_Maxwellian_electrons_m³_per_s": {"kT = 2 eV": 2.5e-16, "kT = 3 eV": 2.2e-15, "kT = 5 eV": 1.4e-14, "kT = 10 eV": 6.7e-14}, "agreement": "Its first level, at 10.56 eV, is 1% below ωB97M-V's vertical ionisation energy without its spin–orbit shift. Its peak is 5% above that on Hartree–Fock's levels, and its rate at kT = 3 eV is 3% above theirs."}, "in_ωB97M-V": {"dipole_moment_D": 0.0, "mean_polarisability_Å³": 6.71}, "atoms_in_ωB97X-D3(BJ)_Å": "Br 0.000 0.000 0.000; Br -2.265 -0.169 0.091", "run_times": ["ωB97X-D3(BJ) relaxations of a neutral species, with its vibrations, and its single points in four functionals and with spin–orbit coupling, and its ions at that structure, its Hartree–Fock orbitals and its dipole in small fields, in PySCF (2 atoms): 99 s on 4 vCPUs (AMD EPYC).", "ωB97X-D3(BJ) single points of a neutral and its cation, with the neutral's Hartree–Fock orbitals and G0W0 levels, in PySCF (2 atoms): 16 s on 4 vCPUs (AMD EPYC)."]}